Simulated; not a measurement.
{"material": "amorphous SiO₂/largely crystalline HfO₂ with an oxide layer of 50% Al and 50% Tc", "family": "dipole layers between amorphous silica and largely crystalline hafnia", "design": {"dopant": "Tc", "codopant": "Al", "share": 50}, "added_cations_1e14_per_cm2": {"Al": 3.63, "Tc": 3.63}, "method": "Learned potentials made this structure. NEP89 quenched the two films, and PET-MAD relaxed them, and then, with every mass set to 25 u, melted the middle of the stack at 5000 K, held it at 3200 K for 4.5 ps, cooled it to 1400 K in 9 ps and then to 100 K, and relaxed it. r²SCAN at 500 eV (PAW, Γ point, dipole correction) then relaxed it for up to 12 steps, towards 0.12 eV/Å. Atoms tagged 0 stayed where the potentials put them, and those tagged 2 moved as one body. The undoped stacks' and crystalline oxides' values were calculated beforehand in the DFT code, with the same PAW files. A threshold shift is the vacuum step of a blank, which is the same stack with a layer of HfO₂, less this stack's. In trials with Tc alone, no chain of bonds joined the silica to the hafnia in 8 of 11 cells. The shift of such a cell is that of two separate faces with the oxide between them, and not of a bonded gate stack.", "check_against_measurements": "This method missed its check: for six elements, differences between mean shifts were 0.32 V off, where 0.25 was allowed and predicting no change gives 0.44. That supports a large change's direction, and not its size. The other quantities are unchecked. Measured with Al alone, in other stacks: +40 mV for each 10¹⁴/cm² (Suarez-Segovia et al., IEEE Electron Device Letters), and +0.12 V for 0.56 nm of its oxide (Zheng et al., IEEE Transactions on Electron Devices, 2022). No measured shift was compared for Tc.", "limits": "There is no silicon channel, gate metal or fixed charge, and the layer was put at the interface by hand. The potentials have no explicit long-range electrostatics. PET-MAD's energies favour large dipoles more than r²SCAN's do, so it probably exaggerates differences between layers. The slab's free faces can set its gap. The melt's height is fixed by an assumed volume for each oxide, which the added thickness mostly repeats.", "note": "This is one small glass. Its step scatters from glass to glass by 0.6 to 1.2 V, depending on the layer, so only the mean of many is a prediction. A state's shares are as the DFT code divides it among the atoms, and another division would give other shares.", "zero_of_the_shifts": "The blank only adds HfO₂ to HfO₂, which should shift nothing, yet its vacuum step lies 0.26 ± 0.05 V from that of the stack with no layer, for an unknown cause. So the zero of these shifts is unsure by about that much, and those from the blank were mostly more negative than the measured ones.", "r2SCAN": {"vacuum_step_hafnia_less_silica_eV": -2.023, "slab_gap_eV": 1.092, "highest_filled_state_shares": {"O": 0.96, "Si": 0.03, "Hf": 0.0, "Al": 0.01, "Tc": 0.0}, "lowest_empty_state_shares": {"O": 0.48, "Si": 0.0, "Hf": 0.02, "Al": 0.0, "Tc": 0.49}, "threshold_shift_V": 0.193, "largest_force_left_eV_per_angstrom": 0.111, "dopants": {"Al": {"effective_coordination_number": 3.91, "oxygen_bond_angstrom": 1.762, "share_of_its_oxygens_on_Si": 0.5, "share_of_its_oxygens_on_Hf": 0.29}, "Tc": {"effective_coordination_number": 3.93, "oxygen_bond_angstrom": 1.728, "share_of_its_oxygens_on_Si": 0.19, "share_of_its_oxygens_on_Hf": 0.38}}, "Si_O_Si_bridges": 43, "oxygens_on_one_Si": 10, "O_O_bonds": 0}, "structure_from_the_learned_potentials": {"cell_angstrom": [10.5, 10.5, 30.0], "elements": "O O Si O O Si O O O O Si Si O Si O O Si Si Si O Si O O O Si Si O O O O Si Si O O O O Si O O O O O Si O Si Si O Si O O O O Si O O O O O O O O Si O Si Si Si O O Si O O O O O Hf O O O O O O Hf Hf Hf Hf O Hf Hf O O O O O O O Hf O Hf O O O O O O Hf O Hf Hf O O Hf O Hf O O O O O Hf Hf Hf O O Hf O O O Hf O O O Hf Hf O O Hf O O O O Hf Hf O O O O Al O O O Tc O O O O O O Tc Al Tc O O O Al Al O O O O Tc O O", "tags": "1001110011011110011100101001010001101000000101000011000101100111111101012112212121111221111122222121122112221122212211111111222211122122121122221111111111111111111111111111", "positions_angstrom": [[10.178, 5.336, 10.705], [4.109, 6.675, 7.233], [1.584, 4.051, 7.756], [9.297, 9.351, 11.946], [7.583, 5.928, 10.554], [1.005, 4.334, 10.741], [2.352, 7.379, 5.48], [8.678, 5.124, 7.373], [0.062, 1.927, 14.577], [8.858, 3.345, 9.444], [1.629, 8.667, 6.201], [8.816, 5.534, 11.544], [0.756, 7.632, 12.694], [1.718, 8.939, 9.392], [6.877, 10.27, 12.129], [1.655, 8.47, 7.827], [7.398, 9.168, 8.289], [1.779, 6.925, 11.681], [8.223, 10.297, 11.203], [5.225, 6.54, 13.607], [3.836, 0.393, 6.058], [2.869, 3.189, 7.288], [3.236, 7.383, 12.21], [0.127, 3.354, 7.592], [4.75, 6.933, 12.056], [7.943, 5.652, 6.009], [7.91, 9.407, 5.189], [0.877, 10.21, 9.951], [6.96, 10.434, 7.369], [1.501, 7.552, 10.215], [5.672, 6.67, 7.653], [6.789, 10.482, 5.748], [5.194, 10.15, 5.508], [3.296, 9.337, 9.514], [5.486, 8.251, 11.482], [5.534, 3.272, 6.415], [9.745, 8.12, 12.948], [0.074, 8.82, 5.713], [6.182, 8.06, 8.349], [6.534, 6.389, 6.322], [7.602, 4.289, 5.137], [2.514, 9.981, 5.806], [3.943, 3.288, 6.059], [5.298, 0.153, 10.078], [9.007, 8.393, 5.915], [5.474, 9.859, 11.472], [3.984, 0.674, 7.664], [2.973, 6.073, 6.227], [8.116, 2.613, 7.04], [3.692, 1.853, 5.304], [0.786, 2.795, 11.128], [1.754, 4.406, 9.315], [9.042, 3.619, 7.888], [3.614, 4.779, 5.405], [7.008, 1.477, 5.104], [5.047, 5.653, 11.12], [8.846, 6.849, 5.362], [1.89, 5.294, 11.744], [8.482, 3.983, 12.032], [8.65, 8.45, 7.514], [5.913, 5.393, 8.621], [3.848, 0.348, 9.278], [8.45, 1.416, 11.092], [8.068, 2.969, 10.801], [1.359, 1.068, 14.191], [6.25, 5.081, 10.174], [8.869, 6.737, 12.645], [6.526, 3.482, 10.434], [7.038, 2.917, 5.874], [7.894, 9.65, 9.747], [1.665, 5.462, 6.978], [2.987, 1.394, 10.13], [0.419, 5.925, 24.89], [5.541, 1.084, 14.954], [2.514, 4.118, 20.755], [8.059, 7.666, 22.881], [5.339, 0.67, 23.076], [4.244, 7.565, 19.307], [8.104, 2.414, 24.835], [3.938, 9.377, 21.152], [0.414, 2.425, 24.895], [4.926, 9.4, 18.739], [2.667, 7.677, 20.772], [0.06, 5.944, 19.665], [5.211, 5.798, 19.626], [0.412, 9.427, 24.896], [6.811, 4.165, 24.462], [7.843, 7.767, 20.747], [6.784, 9.451, 20.125], [5.342, 2.225, 17.364], [3.541, 9.428, 17.398], [6.66, 6.048, 21.008], [8.059, 4.163, 22.877], [8.103, 9.411, 24.841], [5.338, 4.17, 23.072], [1.561, 7.676, 24.467], [0.089, 0.673, 23.079], [2.688, 0.572, 20.672], [2.809, 7.682, 22.88], [9.186, 2.452, 21.196], [10.392, 2.395, 17.39], [8.059, 0.662, 22.883], [5.338, 7.674, 23.074], [9.568, 0.616, 19.441], [5.246, 2.555, 19.581], [0.086, 7.675, 23.08], [4.223, 2.421, 23.362], [6.81, 7.666, 24.465], [3.96, 5.888, 21.233], [6.469, 4.198, 19.244], [1.559, 0.675, 24.47], [8.108, 5.91, 24.836], [9.474, 2.42, 23.364], [7.311, 1.49, 18.714], [5.662, 2.419, 24.89], [2.855, 9.427, 24.84], [1.486, 2.275, 20.673], [1.187, 4.306, 19.2], [7.832, 4.158, 20.79], [0.127, 9.349, 19.425], [10.43, 2.596, 19.307], [4.358, 0.711, 19.37], [1.305, 7.564, 19.253], [8.007, 0.66, 20.716], [2.81, 4.173, 22.876], [2.86, 5.925, 24.831], [2.857, 2.428, 24.838], [9.476, 5.919, 23.363], [7.302, 5.64, 16.202], [1.456, 5.904, 21.142], [3.96, 4.175, 19.297], [9.472, 9.422, 23.367], [6.808, 0.665, 24.467], [6.836, 6.912, 18.596], [5.666, 5.919, 24.886], [4.227, 5.922, 23.358], [9.202, 5.959, 21.236], [0.088, 4.17, 23.078], [1.416, 9.435, 21.001], [9.142, 9.388, 21.264], [1.564, 4.173, 24.465], [4.222, 9.423, 23.365], [5.661, 9.418, 24.893], [2.809, 0.679, 22.883], [5.24, 2.621, 12.72], [4.374, 10.458, 12.614], [9.557, 1.878, 15.992], [2.748, 5.603, 14.71], [9.192, 4.243, 19.355], [3.949, 2.453, 21.215], [4.392, 5.642, 14.998], [9.665, 8.646, 14.45], [0.319, 9.22, 17.259], [8.214, 8.187, 16.576], [7.788, 2.524, 16.129], [9.625, 5.956, 17.462], [6.258, 10.131, 17.194], [8.062, 6.637, 17.302], [9.558, 9.315, 16.023], [4.528, 1.443, 13.642], [1.73, 0.118, 15.449], [1.685, 0.228, 18.814], [9.226, 7.717, 19.289], [1.931, 10.061, 17.118], [1.433, 1.13, 10.958], [1.418, 0.578, 12.675], [4.644, 6.372, 16.508], [4.939, 4.05, 15.079], [6.672, 2.312, 20.992], [6.809, 1.323, 17.026], [8.727, 0.327, 16.24], [2.923, 1.987, 14.149]]}, "structure_after_r2SCAN": {"cell_angstrom": [10.5, 10.5, 30.0], "elements": "O O Si O O Si O O O O Si Si O Si O O Si Si Si O Si O O O Si Si O O O O Si Si O O O O Si O O O O O Si O Si Si O Si O O O O Si O O O O O O O O Si O Si Si Si O O Si O O O O O Hf O O O O O O Hf Hf Hf Hf O Hf Hf O O O O O O O Hf O Hf O O O O O O Hf O Hf Hf O O Hf O Hf O O O O O Hf Hf Hf O O Hf O O O Hf O O O Hf Hf O O Hf O O O O Hf Hf O O O O Al O O O Tc O O O O O O Tc Al Tc O O O Al Al O O O O Tc O O", "tags": "1001110011011110011100101001010001101000000101000011000101100111111101012112212121111221111122222121122112221122212211111111222211122122121122221111111111111111111111111111", "positions_angstrom": [[10.204, 5.327, 10.64], [4.109, 6.675, 7.233], [1.584, 4.051, 7.756], [9.346, 9.341, 11.809], [7.61, 5.9, 10.484], [1.032, 4.342, 10.708], [2.352, 7.379, 5.48], [8.678, 5.124, 7.373], [-0.091, 1.982, 14.16], [8.869, 3.33, 9.44], [1.629, 8.667, 6.201], [8.84, 5.517, 11.467], [0.782, 7.619, 12.675], [1.731, 8.952, 9.364], [6.886, 10.248, 12.11], [1.655, 8.47, 7.827], [7.398, 9.168, 8.289], [1.814, 6.925, 11.663], [8.23, 10.305, 11.172], [5.237, 6.598, 13.678], [3.836, 0.393, 6.058], [2.869, 3.189, 7.288], [3.273, 7.358, 12.214], [0.127, 3.354, 7.592], [4.79, 6.92, 12.078], [7.943, 5.652, 6.009], [7.91, 9.407, 5.189], [0.87, 10.25, 9.805], [6.96, 10.434, 7.369], [1.529, 7.583, 10.22], [5.672, 6.67, 7.653], [6.789, 10.482, 5.748], [5.194, 10.15, 5.508], [3.306, 9.352, 9.532], [5.534, 8.208, 11.462], [5.534, 3.272, 6.415], [9.756, 8.107, 12.805], [0.074, 8.82, 5.713], [6.182, 8.06, 8.349], [6.534, 6.389, 6.322], [7.602, 4.289, 5.137], [2.514, 9.981, 5.806], [3.943, 3.288, 6.059], [5.335, 0.137, 10.028], [9.007, 8.393, 5.915], [5.514, 9.812, 11.397], [3.984, 0.674, 7.664], [2.973, 6.073, 6.227], [8.116, 2.613, 7.04], [3.692, 1.853, 5.304], [0.795, 2.802, 11.07], [1.807, 4.414, 9.304], [9.042, 3.619, 7.888], [3.614, 4.779, 5.405], [7.008, 1.477, 5.104], [5.11, 5.616, 11.192], [8.846, 6.849, 5.362], [1.899, 5.295, 11.731], [8.502, 3.988, 12.002], [8.65, 8.45, 7.514], [5.913, 5.393, 8.621], [3.874, 0.352, 9.258], [8.445, 1.42, 11.103], [8.073, 2.964, 10.785], [1.219, 1.102, 13.901], [6.26, 5.065, 10.16], [8.888, 6.731, 12.541], [6.535, 3.466, 10.419], [7.038, 2.917, 5.874], [7.868, 9.665, 9.736], [1.665, 5.462, 6.978], [3.03, 1.414, 10.108], [0.162, 5.944, 24.406], [5.406, 1.154, 14.639], [2.256, 4.168, 20.286], [7.802, 7.685, 22.397], [5.081, 0.689, 22.592], [4.037, 7.606, 18.872], [7.846, 2.433, 24.352], [3.737, 9.431, 20.606], [0.156, 2.444, 24.411], [4.698, 9.467, 18.392], [2.451, 7.687, 20.296], [-0.173, 5.978, 19.191], [4.946, 5.813, 19.044], [0.154, 9.446, 24.412], [6.554, 4.184, 23.979], [7.593, 7.737, 20.267], [6.578, 9.492, 19.624], [5.226, 2.31, 16.937], [3.353, 9.425, 16.998], [6.381, 6.055, 20.503], [7.802, 4.182, 22.394], [7.846, 9.43, 24.358], [5.081, 4.189, 22.589], [1.304, 7.695, 23.983], [-0.169, 0.692, 22.595], [2.431, 0.622, 20.221], [2.552, 7.7, 22.396], [8.92, 2.496, 20.71], [10.153, 2.44, 16.943], [7.802, 0.681, 22.399], [5.081, 7.692, 22.591], [9.382, 0.637, 19.03], [4.931, 2.606, 19.124], [-0.171, 7.694, 22.596], [3.966, 2.44, 22.878], [6.552, 7.685, 23.982], [3.707, 5.886, 20.719], [6.201, 4.19, 18.769], [1.302, 0.694, 23.986], [7.851, 5.929, 24.352], [9.217, 2.439, 22.88], [7.378, 1.639, 18.184], [5.405, 2.438, 24.406], [2.597, 9.446, 24.356], [1.227, 2.318, 20.212], [0.932, 4.342, 18.732], [7.561, 4.184, 20.3], [-0.1, 9.364, 19.048], [10.17, 2.651, 18.85], [4.078, 0.796, 18.882], [1.091, 7.593, 18.801], [7.791, 0.669, 20.268], [2.553, 4.192, 22.393], [2.602, 5.944, 24.347], [2.6, 2.447, 24.355], [9.219, 5.938, 22.88], [7.193, 5.77, 15.727], [1.195, 5.937, 20.681], [3.668, 4.196, 18.794], [9.215, 9.441, 22.884], [6.551, 0.684, 23.983], [6.715, 6.875, 18.177], [5.409, 5.938, 24.403], [3.969, 5.941, 22.874], [8.934, 5.999, 20.747], [-0.169, 4.189, 22.595], [1.202, 9.447, 20.597], [8.903, 9.375, 20.783], [1.307, 4.192, 23.981], [3.965, 9.442, 22.882], [5.404, 9.437, 24.41], [2.552, 0.698, 22.4], [5.038, 2.607, 12.409], [4.321, 10.391, 12.471], [9.343, 1.975, 15.522], [2.79, 5.686, 14.695], [8.92, 4.304, 18.863], [3.687, 2.502, 20.754], [4.424, 5.589, 14.995], [9.57, 8.662, 14.269], [0.09, 9.287, 16.924], [7.95, 8.319, 16.244], [7.599, 2.621, 15.628], [9.533, 6.067, 16.978], [6.089, 10.255, 16.867], [7.947, 6.72, 16.881], [9.32, 9.411, 15.748], [4.343, 1.452, 13.36], [1.554, 0.191, 15.168], [1.475, 0.24, 18.425], [8.995, 7.732, 18.796], [1.741, 10.049, 16.774], [1.418, 1.152, 10.788], [1.383, 0.511, 12.443], [4.666, 6.035, 16.645], [4.868, 3.987, 14.79], [6.413, 2.268, 20.449], [6.692, 1.417, 16.62], [8.476, 0.431, 15.814], [2.776, 2.048, 13.911]]}, "run_times": ["melt and quench of 2 cells with the learned potential PET-MAD, 64 runs (172 atoms): 3,551 to 6,414 s each on 4 vCPUs (AMD EPYC, Intel Xeon).", "r²SCAN relaxation, 128 runs (172 atoms): 168 to 1,793 s each on 16 vCPUs (AMD EPYC, Intel Xeon).", "HSE06 single point, 2 runs (172 atoms): 1,101 to 1,253 s each on 16 vCPUs (AMD EPYC, Intel Xeon)."]}